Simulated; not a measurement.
{"formula": "WFePd4", "space_group": "P4/mmm", "property": "orbital make-up of the electronic states", "method": {"name": "r²SCAN, with Löwdin's projections of the states", "program": "our DFT code", "known_error": "In our tests on 61 crystals, our DFT code and VASP agreed within 0.05 eV on a centre and 1 point on a share nine times in ten, but another choice of orbitals often changes a share by 10 to 60% of itself, and typically moves a centre by 0.1 eV, or by 0.3 for an early metal's d and 0.7 for a metal's p."}, "notes": ["Our DFT code projects the states on free atoms' orbitals, made orthogonal by Löwdin's method, and our own script averages over energy, so counts and shares are approximate.", "A shell's centre is the mean energy of the middle 80% of its filled states, over all its element's atoms, and its marks are the means around their 10% and 90% points. Its count includes its share of the bonds, so a formally empty shell has one too.", "Energies are from the Fermi level, and states are counted down to −12 eV, or −17 for W 5d. A shell may have gaps between its marks, so its centre is a mean and needn't be a level. Weight in a distant band can pull a mark far out, and the centre too.", "Densities of states are of both spins, and are converged to about 5%, except beside narrow peaks and in dips. Those at the Fermi level are averaged over about 0.1 eV, so beside a steep edge they take in its tail.", "The rest of the states lies in shells that aren't named, such as most elements' outer s, or in no orbital, as between the atoms. Most metals' empty p shells aren't projected on, so their neighbours' counts and shares take in part of that weight.", "These states are calculated without spin–orbit coupling, which would split W 5d.", "The remaining notes are on the crystal's structure and ground state.", "r²SCAN puts the magnetic metals Cr, Fe and Co too low in energy beside many of their compounds, so one that has been made can seem unstable, most of all where that element is among its competing phases.", "r²SCAN can give a metal moments that are too large, or that the real one lacks, and can choose the wrong order."], "caution": "The crystal's structure or ground state is in some doubt; see the notes after the results.", "structure": {"cell": {"a": 2.752, "c": 11.566}, "sites": [["W", "1a", 0, 0, 0], ["Fe", "1d", 0.5, 0.5, 0.5], ["Pd", "2g", 0, 0, 0.3464], ["Pd", "2h", 0.5, 0.5, 0.167]], "relaxed_in": "r²SCAN", "starting_structure": "a calculated one from the Alexandria database"}, "values": {"filled_shells": {"W 5d": {"electrons_per_atom": 4.8, "centre_eV": -3.03, "lower_mark_eV": -5.6, "upper_mark_eV": -0.5}, "Fe 3d": {"electrons_per_atom": 6.5, "centre_eV": -3.53, "lower_mark_eV": -5.4, "upper_mark_eV": -0.9}, "Pd 4d": {"electrons_per_atom": 9.3, "centre_eV": -3.29, "lower_mark_eV": -5.3, "upper_mark_eV": -1.3}}, "states_at_the_fermi_level_per_eV_per_atom": 0.59, "mean_states_per_eV_per_atom_in_ranges_from_the_fermi_level": {"−1.5 to 0 eV": 0.9, "−0.3 to 0 eV": 0.6, "0 to 0.3 eV": 0.66, "0 to 1.5 eV": 0.73}, "shares_at_the_fermi_level_percent": {"Pd 4d": 35, "W 5d": 24, "Fe 3d": 24, "the rest": 17}, "states_at_the_fermi_level_per_eV_per_atom_of_its_element": {"W 5d": 0.86, "Fe 3d": 0.86, "Pd 4d": 0.31}}, "ground_state": {"method": "r²SCAN", "program": "our DFT code", "energy_above_hull_meV_per_atom": 35, "magnetic_order": "antiferromagnetic", "kind_of_order_is_decided_in_this_method": false}, "notes_on_the_results": {"notes": ["Within 1.5 eV of the Fermi level the density of states, per eV and atom and averaged over about 0.1 eV, is highest (1.62) at the lower end of that range. Within 1.5 eV of the Fermi level it is lowest (0.59) at the Fermi level.", "The remaining notes are on the crystal's structure and ground state.", "The magnetic order is undecided, since the lowest states are too close to rank with confidence."]}, "run_times": {"this_property": ["Our DFT code, r²SCAN single point with density of states (12 atoms, 507 k-points, 1,728-point k-mesh for the density of states, spin-polarised): 48 s on 16 vCPUs (AMD EPYC)."]}}